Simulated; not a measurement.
{"formula": "La5Mg4Sn", "space_group": "P4/mmm", "property": "Mössbauer parameters", "of": {"nucleus": "119Sn"}, "method": {"name": "r²SCAN", "program": "dft", "known_error": "In our tests its isomer shifts missed 27 measured ones by 0.12 mm/s on average, and its splittings were typically a quarter off, and too large for tin(II)."}, "notes": ["The parameters are for atoms at rest. Velocities are for the γ ray of 23.87 keV. The splitting has the sign of eQVzz, for the excited level's tabulated quadrupole moment Q of −132 mb (Stone, IAEA, INDC(NDS)-0833, 2021).", "The hyperfine field rests on the calculated magnetic order, leaves out its orbital and dipolar parts, and isn't given as a value. At Sb in Pd₂MnSb it was 15% too large (Phys. Rev. C 13, OSTI 7362589).", "The isomer shift is against CaSnO₃ or SnO₂, from the density at the nucleus by a straight line that is fitted to the measured shifts of 27 sites. How well it ranks similar crystals hasn't been tested.", "Spin–orbit coupling is left out, which can move the gradients at and beside Sn. In our tests it moved some heavy elements' by next to nothing, and Bi's in Bi₂Se₃ by over half.", "The gradients are those of the magnetic state, whose order, uneven filling of the orbitals or slight distortion can give a site a gradient or an asymmetry that the structure's symmetry forbids."], "caution": "The crystal's structure or ground state is in some doubt; see the notes after the results.", "values": {"sites": {"Sn": {"isomer_shift_mm_per_s": 2.02, "quadrupole_splitting_mm_per_s": 0.36, "Vzz_1e21_V_per_m2": -4.33, "asymmetry": 0, "Vzz_axis": "along c", "contact_hyperfine_field_T": null}}}, "structure": {"cell": {"a": 4.012, "c": 19.579}, "sites": [["La", "1a", 0, 0, 0], ["La", "2g", 0, 0, 0.2034], ["La", "2g", 0, 0, 0.4042], ["Mg", "2h", 0.5, 0.5, 0.1018], ["Mg", "2h", 0.5, 0.5, 0.2998], ["Sn", "1d", 0.5, 0.5, 0.5]], "relaxed_in": "r²SCAN", "starting_structure": "a calculated one from the Alexandria database"}, "ground_state": {"method": "r²SCAN", "program": "dft", "energy_above_hull_meV_per_atom": 58, "magnetic_order": "ferrimagnetic", "kind_of_order_is_decided_in_this_method": false}, "notes_on_the_results": {"notes": ["At Sn the calculation gives a contact hyperfine field of +1.7 T, counted as positive along the crystal's net spin moment.", "By Löwdin's projections, Sn's valence shell holds 1.43 s and 2.97 p electrons, of which the p orbital along the axis of Vzz holds 1.09 electrons, and the two across it 0.94 each on average. These counts move charge from anions to cations, so they compare only between sites with like neighbours, and to about 0.03 electron. In our tests an imbalance of under 0.2 electron followed the gradient poorly. In a few test crystals an s electron was worth about +3.6 mm/s of shift, and a p electron −0.4.", "The remaining notes are on the crystal's structure and ground state.", "Started from a learned potential's guess instead, DFT relaxes the crystal into another form, with space group P4/mmm and 31.53 Å³ per atom, which is 5 meV per atom lower.", "The magnetic order is undecided, since the lowest states are too close to rank with confidence. DFT often gives a metal weak moments that the real one lacks, so this one's may not be real."]}, "run_times": {"this_property": ["r²SCAN single point with electric field gradients, 2 runs (10 atoms, spin-polarised): 38 s (576 k-points) and 68 s (1,200 k-points) on 16 vCPUs (AMD EPYC).", "r²SCAN single point (10 atoms, 288 k-points, spin-polarised): 25 s on 16 vCPUs (Intel Xeon).", "Together these used 35 vCPU-minutes."]}}